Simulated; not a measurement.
{"formula": "MoO3", "space_group": "P2_1/c", "property": "infrared spectrum", "method": {"name": "r²SCAN, from the harmonic vibrations at Γ and the Born charges", "program": "dft", "known_error": "In our tests of r²SCAN on 200 measured infrared and Raman lines of 41 crystals, half of the frequencies were within 1.6% and nine in ten within 7%, soft ones worst, but no intensity was compared with a measurement."}, "notes": ["By symmetry, the optical modes are 24Ag + 24Bg, seen in Raman spectra alone; and 23Au + 22Bu, seen in infrared spectra alone.", "The lines are at their harmonic, transverse frequencies. Stability away from Γ wasn't calculated. Only some are described one by one, mostly the strongest. Intensities are areas, averaged over directions and for a mole of the formula as it's written. A relative one has the largest as 100, and is null where symmetry forbids the line. Brackets give the direction of the field that is absorbed. Only the main shares of the kinetic energy are given. A line with no motion named may still stretch bonds.", "The remaining notes are on the crystal's structure and ground state.", "The gap in r²SCAN is typically 20 to 30% too narrow, by our tests."], "caution": "Some of these results are doubtful; see the notes after them.", "structure": {"cell": {"a": 7.19, "b": 7.621, "c": 10.529, "beta": 131.95}, "sites": [["Mo", "4e", 0.0381, 0.0437, 0.2871], ["Mo", "4e", 0.4582, 0.5352, 0.7084], ["O", "4e", 0.0226, 0.239, 0.7297], ["O", "4e", 0.2074, 0.0135, 0.9976], ["O", "4e", 0.2139, 0.0536, 0.5039], ["O", "4e", 0.2838, 0.5354, 0.2831], ["O", "4e", 0.2859, 0.5361, 0.7879], ["O", "4e", 0.4901, 0.7389, 0.2074]], "relaxed_in": "r²SCAN", "starting_structure": "a calculated one from the Materials Project"}, "values": {"infrared_active_lines": 45, "strongest_line_cm-1": 73, "its_intensity_km_per_mol": 2832, "total_intensity_km_per_mol": 8895, "highest_polar_longitudinal_frequency_cm-1": 1013, "lines": [{"frequency_cm-1": 40, "symmetry": "Bg", "relative_intensity": null, "raman_active": true, "kinetic_energy": "Mo 97%"}, {"frequency_cm-1": 73, "symmetry": "Bu (⊥ b)", "relative_intensity": 100, "raman_active": false, "kinetic_energy": "O 58%, Mo 42%", "motion": "stretches Mo–O"}, {"frequency_cm-1": 179, "symmetry": "Bu (⊥ b)", "relative_intensity": 4, "raman_active": false, "kinetic_energy": "O 60%, Mo 40%"}, {"frequency_cm-1": 288, "symmetry": "Au (∥ b)", "relative_intensity": 4, "raman_active": false, "kinetic_energy": "O 68%, Mo 32%"}, {"frequency_cm-1": 541, "symmetry": "Bu (⊥ b)", "relative_intensity": 71, "raman_active": false, "kinetic_energy": "O 100%", "motion": "stretches Mo–O"}, {"frequency_cm-1": 753, "symmetry": "Au (∥ b)", "relative_intensity": 53, "raman_active": false, "kinetic_energy": "O 89%", "motion": "stretches Mo–O"}, {"frequency_cm-1": 775, "symmetry": "Bu (⊥ b)", "relative_intensity": 10, "raman_active": false, "kinetic_energy": "O 86%", "motion": "stretches Mo–O"}, {"frequency_cm-1": 839, "symmetry": "Au (∥ b)", "relative_intensity": 7, "raman_active": false, "kinetic_energy": "O 90%", "motion": "stretches Mo–O"}, {"frequency_cm-1": 840, "symmetry": "Bu (⊥ b)", "relative_intensity": 38, "raman_active": false, "kinetic_energy": "O 86%", "motion": "stretches Mo–O"}, {"frequency_cm-1": 1029, "symmetry": "Bg", "relative_intensity": null, "raman_active": true, "kinetic_energy": "O 97%", "motion": "stretches Mo–O"}], "all_absorbing_lines_cm-1": [48, 73, 76, 94, 122, 163, 179, 185, 204, 213, 226, 231, 249, 258, 266, 272, 279, 288, 296, 303, 316, 323, 330, 336, 344, 364, 370, 376, 398, 404, 434, 448, 468, 513, 541, 753, 775, 777, 839, 840, 901, 939, 1001, 1003, 1013], "their_relative_intensities": [0, 100, 0, 0, 0, 0, 4, 2, 0, 0, 0, 1, 2, 0, 2, 1, 1, 4, 1, 0, 1, 1, 0, 1, 1, 2, 3, 0, 1, 0, 0, 2, 1, 0, 71, 53, 10, 1, 7, 38, 1, 0, 0, 0, 0]}, "ground_state": {"method": "r²SCAN", "program": "dft", "energy_above_hull_meV_per_atom": 0, "magnetic_order": "none"}, "notes_on_the_results": {"notes": ["The Born charges, as means over directions and each element's atoms, are 7.66 for Mo and −2.55 for O.", "The polar mode at 73 cm⁻¹ is so soft that it would need more k-points than we allow."]}, "run_times": {"this_property": ["r²SCAN DFPT Γ-point phonons, permittivity and Born charges with their ground state (32 atoms, 36 k-points, 96-point k-mesh for the field's response in a reduced basis): 21 min on 16 vCPUs (AMD EPYC)."]}}